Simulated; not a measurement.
{"formula": "RhAg2Au8", "space_group": "C2/m", "property": "electric field gradients and quadrupole couplings", "method": {"name": "r²SCAN", "program": "dft", "known_error": "These runs use's own PAW data, which differ from the ground state's."}, "notes": ["The gradients are for atoms at rest. Vzz is the tensor's principal value of largest size. A coupling is the size of eQVzz/h, for the isotope's tabulated quadrupole moment Q (Stone, IAEA, INDC(NDS)-0833, 2021). A site's number counts its element's sites in the structure's order.", "Spin–orbit coupling is left out, which can move the gradients at and beside Au. In our tests it moved some heavy elements' by next to nothing, and Bi's in Bi₂Se₃ by over half."], "caution": "Some of these results are doubtful; see the notes after them.", "structure": {"cell": {"a": 14.73, "b": 4.135, "c": 6.396, "beta": 104.93}, "sites": [["Rh", "2a", 0, 0, 0], ["Ag", "4i", 0.3635, 0, 0.82], ["Au", "4i", 0.0893, 0, 0.4477], ["Au", "4i", 0.1787, 0, 0.9076], ["Au", "4i", 0.273, 0, 0.3628], ["Au", "4i", 0.4566, 0, 0.2646]], "relaxed_in": "r²SCAN", "starting_structure": "a calculated one from the Alexandria database"}, "values": {"sites": {"Rh": {"Vzz_1e21_V_per_m2": -2.23, "asymmetry": 0.33}, "Ag": {"Vzz_1e21_V_per_m2": 1.29, "asymmetry": 0.18}, "Au1": {"Vzz_1e21_V_per_m2": -3.27, "asymmetry": 0.92, "Vzz_axis": "at 24° to its shortest bond (to Rh)", "isotope": "197Au", "quadrupole_coupling_size_MHz": 43.3, "highest_NQR_line_MHz": 24.5}, "Au2": {"Vzz_1e21_V_per_m2": 1.25, "asymmetry": 0.51, "Vzz_axis": "along b", "isotope": "197Au", "quadrupole_coupling_size_MHz": 16.5, "highest_NQR_line_MHz": 8.61}, "Au3": {"Vzz_1e21_V_per_m2": 1.82, "asymmetry": 0.13, "Vzz_axis": "at 27° to its shortest bond (to Au)", "isotope": "197Au", "quadrupole_coupling_size_MHz": 24.1, "highest_NQR_line_MHz": 12.1}, "Au4": {"Vzz_1e21_V_per_m2": -3.89, "asymmetry": 0.44, "Vzz_axis": "along b", "isotope": "197Au", "quadrupole_coupling_size_MHz": 51.4, "highest_NQR_line_MHz": 26.5}}}, "ground_state": {"method": "r²SCAN", "program": "dft", "energy_above_hull_meV_per_atom": 58, "magnetic_order": "none"}, "notes_on_the_results": {"notes": ["At Au1, a coarser mesh of k-points changes the gradient by 5%.", "At Au2, a coarser mesh of k-points changes the gradient by 13%.", "At Au3, a coarser mesh of k-points changes the gradient by 6%.", "By Löwdin's projections in the DFT code, Au1's d orbitals hold 9.77 electrons, and dxy + dx²−y² − (dxz + dyz)/2 − dz² is +0.01, with z along the axis of Vzz; Au3's d orbitals hold 9.79 electrons, and dxy + dx²−y² − (dxz + dyz)/2 − dz² is 0.00, with z along the axis of Vzz; Au4's d orbitals hold 9.76 electrons, and dxy + dx²−y² − (dxz + dyz)/2 − dz² is +0.01, with z along the axis of Vzz. These counts move charge from anions to cations, so they compare only between sites with like neighbours, and to about 0.03 electron. A positive imbalance makes Vzz more positive, but uneven p orbitals, which aren't counted, often outweigh it.", "The gradient at Au1, Au2, Au3 and Au4 is less sure than the known error says. Those of linear gold(I) were 11 to 38% too small, and those of square-planar gold(III) up to 1.9 mm/s off, most of all where the measured one is near zero.", "At Rh and Ag, a coarser mesh of k-points may change the gradient by up to a quarter, or by 0.04 × 10²¹ V/m² where it is small.", "Where the asymmetry is near 1, Vzz's sign and axis say little."]}, "run_times": {"this_property": ["r²SCAN single point with electric field gradients (11 atoms, 1,080 k-points): 59 s on 16 vCPUs (Intel Xeon).", "r²SCAN single point with electric field gradients on a coarser k-mesh as a check (11 atoms, 450 k-points): 2.1 min on 4 vCPUs (Intel Xeon).", "r²SCAN single point (11 atoms, 450 k-points): 21 s on 16 vCPUs (AMD EPYC).", "Together these used 30 vCPU-minutes."]}}